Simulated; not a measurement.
{"formula": "C6H4BrNO", "space_group": "P2_1/c", "property": "band gap under pressure", "method": {"name": "r²SCAN+rVV10, from cells of slightly less and more volume with the shape and atoms relaxed, at 0 K", "program": "dft", "known_error": "In our tests of r²SCAN on nine mostly stiff crystals without moments, the gap's dE/d ln V was on average 1.0 eV from the measured one and its dE/dP 7 meV per GPa, though a soft crystal's error per GPa can be many times that."}, "notes": ["Its molecules, chains or layers are only weakly bound to one another, so the modulus, and any slope per GPa, is rough.", "The remaining notes are on the crystal's structure and ground state.", "In a crystal of molecules, the gap in r²SCAN+rVV10 was typically 35 to 45% narrower than by G₀W₀ in our tests."], "caution": "Some of these results are doubtful; see the notes after them.", "structure": {"cell": {"a": 15.007, "b": 6.179, "c": 6.556, "beta": 97.51}, "sites": [["C", "4e", 0.078, 0.1444, 0.1495], ["C", "4e", 0.1615, 0.2278, 0.65], ["C", "4e", 0.1611, 0.0031, 0.6404], ["C", "4e", 0.2431, 0.6033, 0.1462], ["C", "4e", 0.3132, 0.2417, 0.6679], ["C", "4e", 0.3217, 0.0174, 0.6606], ["H", "4e", 0.0884, 0.5321, 0.6647], ["H", "4e", 0.0978, 0.5825, 0.1302], ["H", "4e", 0.246, 0.7212, 0.641], ["H", "4e", 0.3868, 0.5591, 0.1653], ["O", "4e", 0.0037, 0.2247, 0.1347], ["N", "4e", 0.2373, 0.1535, 0.1635], ["Br", "4e", 0.4191, 0.0821, 0.1878]], "relaxed_in": "r²SCAN+rVV10", "starting_structure": "a measured one from the Crystallography Open Database"}, "values": {"gap_slope_with_pressure_meV_per_GPa": -99.6, "gap_slope_with_log_volume_eV": 1.16, "least_direct_gap_slope_with_log_volume_eV": 0.69, "hydrostatic_bulk_modulus_GPa": 11.7}, "ground_state": {"method": "r²SCAN+rVV10", "program": "dft", "energy_above_hull_meV_per_atom": 367, "band_gap_eV": 2.9, "magnetic_order": "none"}, "notes_on_the_results": {"notes": ["With 2% less and more volume (steps of 0.02 in ln V), and the shape and atoms relaxed, the pressure changes by +0.25 and −0.22 GPa, which is a bulk modulus of 11.7 GPa. Each 1% of volume changes a by 0.15%, b by 0.28% and c by 0.56%, and the angles too.", "The r²SCAN+rVV10 gap changes by −23 meV when squeezed and by +23 meV when stretched, so dE/d ln V is 1.16 eV and dE/dP is −99.6 meV per GPa.", "The least direct gap changes by −13 meV when squeezed and by +14 meV when stretched, so its dE/d ln V is 0.69 eV and its dE/dP is −59.2 meV per GPa.", "A slope of under 1 eV in the volume is within the method's error, so even its sign is unsure.", "The remaining notes are on the crystal's structure and ground state.", "Its volume ends 7% smaller than in the measured structure from which it began. The calculation leaves out thermal and zero-point expansion."]}, "run_times": {"this_property": ["r²SCAN+rVV10 relaxation in a fixed cell, 9 runs (52 atoms, 60 k-points): from 20 s (1 step) to 78 s (8 steps) on 16 vCPUs, summing to 6.9 min.", "r²SCAN+rVV10 single point with band energies, 3 runs (52 atoms, 18 k-points, bands at 27 k-points): 13 to 14 s each on 16 vCPUs (Intel Xeon), summing to 40 s.", "Together these used 2.0 vCPU-hours."]}}